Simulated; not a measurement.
{"material": "amorphous Sb₂₅As₅Te₄₅Se₂₅", "nominal_atomic_percent": {"As": 5.0, "Sb": 25.0, "Se": 25.0, "Te": 45.0}, "how_its_cells_were_made": "A learned potential (a NEP) cooled 6 melts of about 100 atoms (starting temperature 1200 K) at 0.7 K/ps, under 0.3 GPa, and another, PET-MAD, annealed them. VASP, in r²SCAN+rVV10 without spin, then relaxed each glass's atoms and volume at 0 K. The melts were cooled under a load, which was chosen to bring six trial glasses near their measured densities. So fast a quench leaves more disorder than a real glass has, and the composition may really crystallise or unmix.", "cells": 6, "density": {"method": "The volume that VASP's r²SCAN+rVV10 gave after the learned potential's quench.", "known_error": "It was about 4% under the measured density in 32 chalcogenide glasses and films.", "g_per_cm3": 5.52}, "thermal_conductivity": {"method": "Calculated by the harmonic theory of Allen and Feldman, in r²SCAN+rVV10 without spin, by our plane-wave PAW DFT code. That relaxed each cell's atoms again at its volume, to 0.003 eV/Å, and found its force constants by perturbation theory, at 300 eV and Γ. They were interpolated to 4×4×4 wavevectors, with the long-ranged forces of the Born charges. Those forces are left out in cells 1, 2, 3 and 4, and the levels there are smeared by 0.05 eV. A mode's diffusivity sums its couplings to the others by the heat flux, and we gave that sum's delta function a Gaussian's standard deviation of 0.28 to 0.29 meV, which is four spacings of the lower half of the modes. The modes have Bose–Einstein statistics, and the structure is frozen at every temperature. Anharmonicity, the long free paths of sound waves, any electrons' heat and a film's interfaces are left out.", "known_error": "It usually reads low, and it failed its check on changes. For about 35 chalcogenide glasses and films at room temperature, it gave a median of about 0.75 of the measured value, and 0.6 to 1.15 for eight in ten. Most bulk selenides read about 0.7, as did Ge₂Sb₂Te₅, the best-measured film, while one laboratory's films and two Te-rich glasses mostly read high. It followed the changes among bulk Ge–Ga–Se glasses, but among like tellurides it did worse than assuming none. Other temperatures are unchecked, and many such glasses soften or crystallise below 600 K.", "numerical_tests": "In tests on about ten chalcogenide cells, another k-point moved the value at 300 K by up to 4%, and the recommended 500 eV by about 1% at most. Leaving out the Born charges' forces lowered it by 2 to 6%. VASP's force constants, with our own sum, gave 7% more in one cell. Twice the atoms moved GeSe₂'s by −1 ± 3%.", "cautions": ["Some of these results are doubtful; see the notes after them."], "at_300_k_w_per_m_k": 0.147, "its_standard_error_over_the_cells": 0.003, "by_cell_at_300_k_w_per_m_k": {"1": 0.15, "2": 0.157, "3": 0.136, "4": 0.144, "5": 0.148, "6": 0.15}, "thermal_diffusivity_at_300_k_mm2_per_s": 0.122, "by_temperature_w_per_m_k": {"100 K": 0.138, "150 K": 0.143, "200 K": 0.146, "250 K": 0.147, "300 K": 0.147, "400 K": 0.148, "500 K": 0.148, "600 K": 0.148}, "notes_on_the_results": {"cautions": ["In cells 4 and 6, some interpolated modes away from Γ are imaginary, and are left out.", "Cell 1: Its response to a field was very uneven, or off by over 10% by the program's estimate, so it was run again without the field."]}}, "minimum_thermal_conductivity": {"method": "Cahill and Pohl's formula, for comparison, with the speeds of sound from Voigt's averages of VASP's r²SCAN+rVV10 elastic constants. For those a learned potential proposed how the ions follow a strain.", "known_error": "It reads high. For about 35 chalcogenides, the value at 300 K was a median 1.3 times the measured one, and 1.1 to 2.1 for eight in ten. Such cells' Young's moduli average about 14% under the measured ones, so the speeds are probably a little low.", "longitudinal_and_transverse_speeds_km_per_s": [2.12, 1.1], "at_300_k_w_per_m_k": 0.23, "at_high_temperature_w_per_m_k": 0.23}, "thermodynamics": {"method": "Our harmonic sums over the same r²SCAN+rVV10 modes of our DFT code, at constant volume.", "known_error": "They weren't checked against measurements. They leave out anharmonicity, expansion, the glass transition and the configurational entropy.", "heat_capacity_j_per_g_k": {"100 K": 0.182, "150 K": 0.203, "200 K": 0.211, "250 K": 0.216, "300 K": 0.218, "400 K": 0.221, "500 K": 0.222, "600 K": 0.222}, "vibrational_entropy_at_300_k_j_per_k_and_mole_of_atoms": 48.5, "zero_point_energy_mev_per_atom": 18.9}, "vibrations": {"method": "Our sums over the same harmonic r²SCAN+rVV10 modes and Allen–Feldman diffusivities of our DFT code, with the cells pooled. A participation ratio is 1 where all atoms share a mode's energy equally.", "known_error": "They weren't checked against measurements. In four cells of various glasses, VASP's wavenumbers agreed within about 5 cm⁻¹ (root mean square). So small a cell describes the lowest band poorly, and overstates a localised mode's participation ratio.", "columns": ["per cent of the modes", "their mean diffusivity in mm²/s", "per cent of the conductivity at 300 K", "their mean participation ratio at Γ", "per cent of the infrared intensity at Γ, by the Born charges of cells 5 and 6"], "by_wavenumber_per_cm": {"0 to 20": [3.8, 0.447, 14.1, 0.44, 1.0], "20 to 40": [12.3, 0.265, 27.2, 0.48, 3.5], "40 to 60": [15.3, 0.178, 22.7, 0.48, 8.0], "60 to 80": [14.7, 0.129, 15.8, 0.43, 8.6], "80 to 100": [10.7, 0.087, 7.7, 0.33, 12.2], "100 to 120": [6.7, 0.053, 2.9, 0.22, 11.0], "120 to 140": [6.9, 0.05, 2.8, 0.19, 12.9], "140 to 160": [8.3, 0.049, 3.3, 0.19, 14.4], "160 to 180": [8.6, 0.031, 2.1, 0.15, 10.6], "180 to 200": [5.5, 0.02, 0.8, 0.09, 9.8], "200 to 220": [5.1, 0.013, 0.5, 0.07, 6.3], "220 to 240": [1.3, 0.004, 0.0, 0.04, 1.3], "240 to 260": [0.8, 0.002, 0.0, 0.03, 0.4], "260 to 280": [0.2, 0.0, 0.0, 0.03, 0.0]}}, "run_times": ["r²SCAN+rVV10 relaxation, perturbation theory with a field and Allen–Feldman sums in our DFT code, 3 runs (100 atoms): 3,414 to 3,869 s each on 16 vCPUs (AMD EPYC).", "r²SCAN+rVV10 relaxation, perturbation theory and Allen–Feldman sums in our DFT code, 4 runs (100 atoms): 2,876 to 3,240 s each on 16 vCPUs (AMD EPYC)."]}